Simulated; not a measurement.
{"formula": "K2SiO3", "space_group": "P2_1/c", "property": "orbital make-up of the electronic states", "method": {"name": "r²SCAN, with Löwdin's projections of the states", "program": "our DFT code", "known_error": "In our tests on 61 crystals, our DFT code and VASP agreed within 0.05 eV on a centre and 1 point on a share nine times in ten, but another choice of orbitals often changes a share by 10 to 60% of itself, and typically moves a centre by 0.1 eV, or by 0.3 for an early metal's d and 0.7 for a metal's p."}, "notes": ["Our DFT code projects the states on free atoms' orbitals, made orthogonal by Löwdin's method, and our own script averages over energy, so counts and shares are approximate.", "A shell's centre is the mean energy of the middle 80% of its filled states, over all its element's atoms, and its marks are the means around their 10% and 90% points. Its count includes its share of the bonds, so a formally empty shell has one too.", "What a shell has below the lowest energy that is counted, as in the 2s bands of N, O and F, is left out, so its count can be short.", "Energies are from the valence-band top, and states are counted down to −12 eV, or −17 for K 3p. A shell may have gaps between its marks, so its centre is a mean and needn't be a level. Weight in a distant band can pull a mark far out, and the centre too.", "The shares of the highest filled and the lowest empty state are means over any states that are degenerate with them. Those within 0.3 eV can differ, since a flatter band nearby can outweigh that state.", "The remaining notes are on the crystal's structure and ground state.", "The gap in r²SCAN is typically 20 to 30% too narrow, by our tests."], "caution": "Some of these results are doubtful; see the notes after them.", "structure": {"cell": {"a": 6.264, "b": 12.772, "c": 15.737, "beta": 107.32}, "sites": [["K", "4e", 0.022, 0.1144, 0.4186], ["K", "4e", 0.1102, 0.1177, 0.8604], ["K", "4e", 0.1147, 0.6978, 0.3007], ["K", "4e", 0.2723, 0.5846, 0.5284], ["K", "4e", 0.3442, 0.5048, 0.7795], ["K", "4e", 0.4232, 0.6428, 0.9978], ["Si", "4e", 0.1724, 0.1187, 0.6359], ["Si", "4e", 0.2728, 0.1515, 0.102], ["Si", "4e", 0.4688, 0.2461, 0.2863], ["O", "4e", 0.0628, 0.5848, 0.8519], ["O", "4e", 0.101, 0.063, 0.114], ["O", "4e", 0.1317, 0.235, 0.5837], ["O", "4e", 0.2771, 0.7312, 0.6573], ["O", "4e", 0.2851, 0.0399, 0.5824], ["O", "4e", 0.3066, 0.1958, 0.3373], ["O", "4e", 0.3501, 0.143, 0.7371], ["O", "4e", 0.3932, 0.1306, 0.0276], ["O", "4e", 0.47, 0.17, 0.1997]], "relaxed_in": "r²SCAN", "starting_structure": "a measured one from the Crystallography Open Database"}, "values": {"filled_shells": {"K 3p": {"electrons_per_atom": 6.0, "centre_eV": -11.84, "lower_mark_eV": -12.3, "upper_mark_eV": -11.3}, "Si 3p": {"electrons_per_atom": 0.9, "centre_eV": -3.63, "lower_mark_eV": -6.6, "upper_mark_eV": -1.1}, "O 2p": {"electrons_per_atom": 5.2, "centre_eV": -1.87, "lower_mark_eV": -5.3, "upper_mark_eV": -0.2}}, "shares_within_0.3_eV_of_the_valence_band_top_percent": {"O 2p": 97, "the rest": 3}, "shares_within_0.3_eV_of_the_conduction_band_bottom_percent": {"O 2p": 2, "the rest": 98}, "shares_of_the_highest_filled_state_percent": {"O 2p": 97, "the rest": 2}, "shares_of_the_lowest_empty_state_percent": {"the rest": 99}}, "ground_state": {"method": "r²SCAN", "program": "our DFT code", "energy_above_hull_meV_per_atom": 5, "magnetic_order": "none"}, "notes_on_the_results": {"notes": ["The highest energy at which K 3p holds most of the states is −11.26 eV, and the next band begins 4.00 eV above that.", "The rest of the states lies in shells that aren't named, such as most elements' outer s, or in no orbital, as between the atoms. At the conduction-band bottom it is so large that the named shells are a poor description. Most metals' empty p shells aren't projected on, so their neighbours' counts and shares take in part of that weight.", "The remaining notes are on the crystal's structure and ground state.", "The crystal lies 5 meV per atom above another structure of this formula, one built by analogy with a form of K₂CoO₃, in space group Cmce."]}, "run_times": {"this_property": ["Our DFT code, r²SCAN single point with density of states (72 atoms, 36 k-points, 180-point k-mesh for the density of states): 5.2 min on 16 vCPUs (AMD EPYC)."]}}